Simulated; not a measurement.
{"formula": "Pu5Ir3", "space_group": "I4/mcm", "property": "Bader charges", "method": {"name": "r²SCAN, with Bader's analysis of the density", "program": "our DFT code", "known_error": "In our tests on over 100 crystals, our DFT code's and VASP's mean charges of an element differed by 0.01 e in the median, and by about 0.3 e at most, in perchlorates, where our DFT code's match a calculation with all the electrons."}, "notes": ["Sites are numbered by element in the order of the structure's list, and are given only where an element's atoms differ by 0.05 e or more.", "A Bader charge is not an oxidation state: in a salt it's usually smaller, and in an alloy it also counts how the atoms share the space.", "Our own script averages the atoms' charges, and gives any maximum of the density on a bond between two like atoms of a non-metal or metalloid to those atoms.", "Electrons between the atoms, as in an electride, count as an atom's unless the density has a maximum there.", "The values leave out spin–orbit coupling.", "The remaining notes are on the crystal's structure and ground state.", "A partly filled 5f shell has several states in r²SCAN, and a calculation can end in one that is up to 0.1 eV per atom above the lowest, with another gap and another ranking of the magnetic orders. In our tests, r²SCAN's volumes for metals with moments on plutonium ran from 6% too small to 10% too large.", "The ground state's moments on plutonium are the spins alone, without the orbital moments that spin–orbit coupling brings. The real moments on plutonium, and their order, may be quite different, and in many such metals they vanish.", "DFT can miss strong correlation in the 5f bands of plutonium, so the real states at the Fermi level may be quite different.", "r²SCAN can give a metal moments that are too large, or that the real one lacks, and can choose the wrong order."], "structure": {"cell": {"a": 10.912, "c": 6.025}, "sites": [["Pu", "4b", 0, 0.5, 0.25], ["Pu", "16k", 0.0865, 0.2173, 0], ["Ir", "4a", 0, 0, 0.25], ["Ir", "8h", 0.155, 0.655, 0]], "relaxed_in": "r²SCAN", "starting_structure": "a measured one from the Crystallography Open Database"}, "values": {"mean_charges_e": {"Pu": 1.04, "Ir": -1.74}, "charges_of_unlike_sites_e": {"Pu1": 0.85, "Pu2": 1.09, "Ir1": -1.55, "Ir2": -1.83}, "mean_basin_volumes_Å3": {"Pu": 20.7, "Ir": 25.4}}, "ground_state": {"method": "r²SCAN", "program": "our DFT code", "energy_above_hull_meV_per_atom": 0, "magnetic_order": "antiferromagnetic"}, "run_times": {"this_property": ["Our DFT code, r²SCAN single point with Bader charges (32 atoms, 160 k-points, spin-polarised): 7.3 min on 16 vCPUs (AMD EPYC)."]}}